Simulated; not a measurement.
{"material": "amorphous SiO₂/largely crystalline HfO₂ with an oxide layer of 50% Sm and 50% Sr", "family": "dipole layers between amorphous silica and largely crystalline hafnia", "design": {"dopant": "Sm", "codopant": "Sr", "share": 50}, "added_cations_1e14_per_cm2": {"Sm": 3.63, "Sr": 3.63}, "method": "Learned potentials made this structure. NEP89 quenched the two films, and PET-MAD relaxed them, and then, with every mass set to 25 u, melted the middle of the stack at 5000 K, held it at 3200 K for 4.5 ps, cooled it to 1400 K in 9 ps and then to 100 K, and relaxed it. r²SCAN in our DFT code at 500 eV (PAW, Γ point, dipole correction) then relaxed it for up to 12 steps, towards 0.12 eV/Å. Atoms tagged 0 stayed where the potentials put them, and those tagged 2 moved as one body. The undoped stacks' and crystalline oxides' values were calculated beforehand in our DFT code, with the same PAW files. A threshold shift is the vacuum step of a blank, which is the same stack with a layer of HfO₂, less this stack's. The learned potential is poor for open 4f shells, so it melted Y in place of Sm, and only the DFT relaxation tells the two apart. There Sm is trivalent, with its 4f electrons held in the core, so their levels are left out of the gap.", "check_against_measurements": "This method missed its check: for six elements, differences between mean shifts were 0.32 V off, where 0.25 was allowed and predicting no change gives 0.44. That supports a large change's direction, and not its size. The other quantities are unchecked. No measured shift was compared for Sm. Measured with Sr alone, in other stacks: the most negative of five caps of unknown dose (Kirsch et al., Applied Physics Letters, 2008), whose shifts were 0.25 to 0.6 V in size (Sivasubramani et al., VLSI Symposium 2007).", "limits": "There is no silicon channel, gate metal or fixed charge, and the layer was put at the interface by hand. The potentials have no explicit long-range electrostatics. PET-MAD's energies favour large dipoles more than r²SCAN's do, so it probably exaggerates differences between layers. The slab's free faces can set its gap. The melt's height is fixed by an assumed volume for each oxide, which the added thickness mostly repeats.", "note": "This is one small glass. Its step scatters from glass to glass by 0.6 to 1.2 V, depending on the layer, so only the mean of many is a prediction. A state's shares are as our DFT code divides it among the atoms, and another division would give other shares.", "caution": "Some of these results are doubtful; see the notes after them.", "zero_of_the_shifts": "The blank only adds HfO₂ to HfO₂, which should shift nothing, yet its vacuum step lies 0.26 ± 0.05 V from that of the stack with no layer, for an unknown cause. So the zero of these shifts is unsure by about that much, and those from the blank were mostly more negative than the measured ones.", "threshold_shift_of_all_cells_V": {"mean": -0.923, "standard_error": 0.067, "cells": 128, "mean_from_the_stack_with_no_layer": -0.659}, "r2SCAN": {"vacuum_step_hafnia_less_silica_eV": -2.151, "slab_gap_eV": 3.3, "highest_filled_state_shares": {"Si": 0.04, "O": 0.95, "Hf": 0.0, "Sr": 0.01, "Sm": 0.0}, "lowest_empty_state_shares": {"Si": 0.0, "O": 0.39, "Hf": 0.61, "Sr": 0.0, "Sm": 0.0}, "threshold_shift_V": 0.218, "largest_force_left_eV_per_angstrom": 0.368, "dopants": {"Sm": {"effective_coordination_number": 5.12, "oxygen_bond_angstrom": 2.306, "share_of_its_oxygens_on_Si": 0.5, "share_of_its_oxygens_on_Hf": 0.55}, "Sr": {"effective_coordination_number": 4.95, "oxygen_bond_angstrom": 2.528, "share_of_its_oxygens_on_Si": 0.58, "share_of_its_oxygens_on_Hf": 0.37}}, "Si_O_Si_bridges": 42, "oxygens_on_one_Si": 12, "O_O_bonds": 0}, "structure_from_the_learned_potentials": {"cell_angstrom": [10.5, 10.5, 29.0], "elements": "Si O O O O Si Si O O O Si O Si O O Si Si O Si Si O O O O O O O Si O O Si O O O O O O O Si O Si Si O O Si O Si O O O O Si O O O O Si O O O Si O O Si O O Si O O Si Si Si O Hf Hf O O O O O O O O Hf O Hf O O O O O Hf O Hf O Hf O O O O O Hf Hf O O Hf Hf O O O O O Hf Hf O O O O Hf Hf O O O O Hf Hf O O O O Hf Hf O O Hf Hf O Hf Hf O O O Hf O Sr O Sm O O Sr O O O O Sr O Sm O Sm Sr O Sm", "tags": "000001011011011100101010101100101100001101100101011011011110000110100100221222121111112221212121122121112212111222111122122112111222222112212211111111111111111111", "positions_angstrom": [[2.89, 8.423, 5.716], [7.888, 6.806, 6.065], [8.286, 2.009, 7.043], [9.665, 8.575, 5.568], [4.387, 8.602, 5.141], [1.543, 10.185, 12.493], [6.776, 9.222, 8.598], [4.196, 3.635, 9.498], [0.656, 4.117, 12.817], [8.072, 8.752, 7.734], [3.696, 8.916, 16.301], [2.098, 6.365, 12.182], [1.938, 3.24, 6.783], [7.157, 10.47, 9.593], [10.184, 2.162, 11.096], [8.56, 5.459, 9.931], [1.843, 8.073, 8.258], [3.144, 2.26, 6.304], [7.931, 7.043, 12.341], [1.388, 6.0, 6.258], [5.797, 2.044, 10.469], [4.971, 0.527, 5.551], [2.266, 8.133, 16.105], [1.742, 9.541, 5.359], [7.208, 4.831, 10.459], [8.966, 5.626, 8.253], [9.819, 4.603, 10.561], [9.915, 3.6, 11.832], [0.643, 9.047, 7.716], [0.4, 2.81, 6.479], [0.547, 1.243, 10.078], [2.182, 4.626, 6.02], [4.328, 7.349, 11.244], [6.992, 0.905, 12.254], [7.006, 9.18, 5.306], [5.868, 2.868, 5.996], [1.496, 6.551, 7.79], [10.315, 5.756, 5.961], [2.721, 7.611, 11.329], [6.222, 8.03, 9.547], [8.16, 8.385, 6.14], [6.286, 0.556, 10.898], [8.907, 7.847, 13.397], [10.125, 0.452, 6.089], [8.85, 5.644, 6.629], [2.12, 1.697, 10.009], [0.329, 9.528, 6.178], [2.121, 7.955, 9.842], [4.987, 1.571, 8.055], [0.623, 10.387, 11.042], [3.203, 4.214, 13.549], [9.874, 1.693, 7.06], [2.534, 8.935, 12.204], [5.107, 9.918, 11.026], [2.157, 7.042, 5.281], [6.744, 8.223, 12.118], [5.563, 8.35, 10.993], [2.296, 4.164, 10.958], [8.669, 6.856, 10.894], [5.635, 9.435, 7.471], [4.702, 1.822, 6.462], [6.578, 3.609, 8.357], [3.113, 8.473, 7.333], [2.137, 4.73, 12.453], [2.338, 0.998, 12.943], [1.97, 3.516, 8.368], [2.662, 3.218, 9.755], [10.328, 1.296, 8.545], [8.047, 4.34, 6.165], [5.443, 2.746, 9.078], [7.188, 3.207, 6.887], [5.518, 9.542, 5.858], [3.455, 2.17, 22.031], [10.454, 0.699, 23.424], [10.256, 10.109, 19.693], [6.95, 2.169, 22.036], [5.199, 4.657, 23.801], [5.205, 7.098, 23.852], [1.72, 9.218, 20.054], [5.206, 9.906, 23.797], [8.795, 3.553, 20.148], [10.448, 6.336, 18.128], [8.641, 8.812, 20.169], [3.606, 10.109, 19.76], [7.156, 6.03, 13.348], [10.48, 5.015, 19.69], [10.451, 4.697, 21.844], [10.449, 7.42, 22.039], [10.46, 9.948, 21.84], [10.408, 3.71, 18.017], [1.707, 9.903, 23.795], [5.31, 7.392, 18.394], [3.452, 4.698, 21.846], [3.438, 5.016, 19.721], [10.452, 2.172, 22.038], [6.987, 4.897, 19.694], [3.191, 1.199, 18.627], [3.452, 7.418, 22.042], [8.7, 4.657, 23.8], [10.262, 8.919, 18.139], [6.957, 7.416, 22.033], [1.744, 2.58, 18.096], [8.708, 7.454, 18.255], [3.531, 6.346, 18.095], [1.706, 1.845, 23.848], [3.455, 0.699, 23.422], [6.785, 1.079, 15.88], [8.698, 7.101, 23.859], [8.664, 6.065, 19.861], [0.294, 1.233, 18.624], [8.77, 7.495, 16.21], [3.458, 9.943, 21.841], [6.953, 5.95, 23.428], [8.701, 3.287, 22.326], [5.149, 3.555, 20.242], [8.479, 2.057, 16.396], [1.901, 2.718, 16.114], [6.921, 3.311, 18.372], [6.951, 0.701, 23.427], [8.702, 8.537, 22.324], [5.173, 8.732, 20.119], [1.7, 4.653, 23.8], [8.706, 9.91, 23.792], [5.256, 6.05, 19.951], [5.09, 2.289, 18.688], [1.702, 8.534, 22.324], [8.488, 0.795, 19.548], [6.952, 8.717, 18.174], [3.618, 3.685, 18.112], [5.2, 1.85, 23.854], [5.202, 3.289, 22.326], [5.205, 8.535, 22.325], [1.696, 7.095, 23.854], [6.953, 9.946, 21.843], [10.448, 5.949, 23.43], [6.884, 10.079, 19.642], [1.723, 3.559, 20.033], [1.703, 3.287, 22.324], [3.45, 5.948, 23.431], [3.893, 10.332, 15.612], [8.7, 1.85, 23.853], [6.954, 4.694, 21.845], [8.857, 2.402, 18.368], [5.469, 2.251, 15.04], [10.136, 3.822, 15.125], [6.225, 0.784, 17.788], [3.326, 1.785, 14.645], [5.259, 0.823, 20.115], [0.547, 9.675, 13.669], [3.059, 5.435, 15.735], [4.967, 7.826, 16.143], [3.735, 9.02, 18.01], [8.795, 3.38, 12.951], [1.729, 6.123, 20.005], [6.49, 3.724, 12.432], [6.899, 6.172, 17.994], [7.063, 7.834, 14.992], [7.325, 9.969, 14.929], [1.663, 7.636, 18.344], [8.884, 10.277, 12.793], [0.856, 5.845, 15.121], [0.154, 7.775, 14.923]]}, "structure_after_r2SCAN": {"cell_angstrom": [10.5, 10.5, 29.0], "elements": "Si O O O O Si Si O O O Si O Si O O Si Si O Si Si O O O O O O O Si O O Si O O O O O O O Si O Si Si O O Si O Si O O O O Si O O O O Si O O O Si O O Si O O Si O O Si Si Si O Hf Hf O O O O O O O O Hf O Hf O O O O O Hf O Hf O Hf O O O O O Hf Hf O O Hf Hf O O O O O Hf Hf O O O O Hf Hf O O O O Hf Hf O O O O Hf Hf O O Hf Hf O Hf Hf O O O Hf O Sr O Sm O O Sr O O O O Sr O Sm O Sm Sr O Sm", "tags": "000001011011011100101010101100101100001101100101011011011110000110100100221222121111112221212121122121112212111222111122122112111222222112212211111111111111111111", "positions_angstrom": [[2.89, 8.423, 5.716], [7.888, 6.806, 6.065], [8.286, 2.009, 7.043], [9.665, 8.575, 5.568], [4.387, 8.602, 5.141], [1.708, 10.37, 12.32], [6.776, 9.222, 8.598], [4.236, 3.636, 9.561], [0.567, 4.251, 12.761], [8.072, 8.752, 7.734], [3.873, 9.389, 15.847], [1.941, 6.392, 11.961], [1.938, 3.24, 6.783], [7.127, 10.456, 9.601], [10.418, 2.195, 11.042], [8.543, 5.557, 9.867], [1.843, 8.073, 8.258], [3.144, 2.26, 6.304], [8.235, 7.245, 12.15], [1.388, 6.0, 6.258], [5.853, 2.024, 10.48], [4.971, 0.527, 5.551], [2.391, 8.789, 15.592], [1.742, 9.541, 5.359], [7.145, 5.08, 10.431], [8.966, 5.626, 8.253], [9.715, 4.578, 10.489], [9.931, 3.596, 11.727], [0.643, 9.047, 7.716], [0.4, 2.81, 6.479], [0.668, 1.226, 9.967], [2.182, 4.626, 6.02], [4.26, 7.33, 11.251], [6.898, 0.723, 12.292], [7.006, 9.18, 5.306], [5.868, 2.868, 5.996], [1.496, 6.551, 7.79], [10.315, 5.756, 5.961], [2.668, 7.665, 11.289], [6.217, 7.999, 9.515], [8.16, 8.385, 6.14], [6.23, 0.487, 10.904], [9.052, 8.425, 12.937], [10.125, 0.452, 6.089], [8.85, 5.644, 6.629], [2.248, 1.607, 9.823], [0.329, 9.528, 6.178], [2.134, 8.076, 9.824], [4.987, 1.571, 8.055], [0.738, 10.39, 10.92], [3.221, 4.394, 13.292], [9.874, 1.693, 7.06], [2.38, 8.872, 12.313], [5.072, 9.822, 11.007], [2.157, 7.042, 5.281], [6.688, 7.975, 12.09], [5.547, 8.258, 10.956], [2.148, 4.064, 10.873], [8.848, 6.998, 10.669], [5.635, 9.435, 7.471], [4.702, 1.822, 6.462], [6.578, 3.609, 8.357], [3.113, 8.473, 7.333], [2.043, 4.805, 12.284], [2.739, 1.07, 12.452], [1.97, 3.516, 8.368], [2.707, 3.163, 9.708], [10.328, 1.296, 8.545], [8.047, 4.34, 6.165], [5.464, 2.726, 9.088], [7.188, 3.207, 6.887], [5.518, 9.542, 5.858], [3.433, 2.666, 21.53], [10.432, 1.196, 22.923], [10.232, 10.565, 19.183], [6.928, 2.666, 21.535], [5.177, 5.153, 23.3], [5.183, 7.594, 23.351], [1.705, 9.708, 19.547], [5.184, 10.403, 23.296], [8.768, 4.022, 19.662], [10.418, 6.774, 17.675], [8.626, 9.28, 19.676], [3.6, 10.591, 19.263], [7.945, 6.111, 13.271], [10.462, 5.47, 19.206], [10.429, 5.194, 21.343], [10.427, 7.917, 21.538], [10.437, 10.445, 21.339], [10.364, 4.171, 17.53], [1.685, 10.4, 23.294], [5.325, 7.848, 17.946], [3.43, 5.194, 21.344], [3.424, 5.477, 19.227], [10.43, 2.668, 21.537], [6.978, 5.368, 19.214], [3.168, 1.652, 18.114], [3.43, 7.915, 21.54], [8.678, 5.153, 23.299], [10.214, 9.402, 17.609], [6.935, 7.913, 21.532], [1.703, 3.022, 17.601], [8.691, 7.905, 17.793], [3.562, 6.79, 17.617], [1.684, 2.342, 23.346], [3.433, 1.196, 22.921], [6.759, 1.49, 15.447], [8.676, 7.598, 23.358], [8.648, 6.534, 19.41], [0.255, 1.698, 18.143], [8.814, 7.799, 15.787], [3.436, 10.44, 21.34], [6.931, 6.447, 22.927], [8.679, 3.783, 21.825], [5.101, 4.031, 19.747], [8.391, 2.558, 15.965], [1.84, 3.077, 15.667], [6.886, 3.786, 17.912], [6.929, 1.198, 22.926], [8.68, 9.033, 21.823], [5.172, 9.212, 19.649], [1.678, 5.15, 23.299], [8.684, 10.406, 23.291], [5.246, 6.519, 19.496], [5.066, 2.763, 18.211], [1.68, 9.031, 21.823], [8.475, 1.254, 19.088], [6.946, 9.173, 17.679], [3.591, 4.149, 17.596], [5.178, 2.346, 23.353], [5.179, 3.785, 21.825], [5.183, 9.031, 21.824], [1.674, 7.592, 23.352], [6.931, 10.443, 21.342], [10.426, 6.446, 22.928], [6.863, 10.556, 19.138], [1.705, 4.026, 19.551], [1.681, 3.784, 21.823], [3.427, 6.445, 22.93], [4.383, 10.773, 15.222], [8.678, 2.346, 23.352], [6.932, 5.191, 21.344], [8.829, 2.843, 17.9], [5.566, 2.775, 14.524], [9.813, 4.628, 14.904], [6.243, 1.259, 17.369], [3.375, 2.151, 14.22], [5.228, 1.306, 19.637], [0.739, 10.35, 13.612], [3.22, 5.794, 15.341], [5.004, 8.171, 15.715], [3.842, 9.496, 17.542], [8.781, 3.172, 12.759], [1.725, 6.577, 19.512], [6.517, 3.945, 12.38], [6.904, 6.618, 17.531], [7.092, 8.35, 14.583], [7.698, 10.433, 14.768], [1.667, 8.109, 17.793], [9.13, 11.086, 12.752], [1.032, 6.311, 14.905], [0.239, 8.273, 14.563]]}, "notes_on_the_results": {"known_limit": "Where our DFT code holds a lanthanide's 4f shell in the core, it uses pslibrary's PAW files with an added f projector. That projector was set by agreement with VASP, so a repeat in VASP isn't wholly independent. "}, "run_times": ["melt and quench of 2 cells with the learned potential PET-MAD, 64 runs (162 atoms): 2,085 to 5,682 s each on 4 vCPUs (AMD EPYC, Intel Xeon).", "r²SCAN relaxation in our DFT code, 128 runs (162 atoms): 158 to 825 s each on 16 vCPUs (AMD EPYC, Intel Xeon).", "HSE06 single point in our DFT code, 4 runs (162 atoms): 717 to 1,024 s each on 16 vCPUs (Intel Xeon)."]}